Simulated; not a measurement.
{"series": "Capture at the levels of In_Ga–Mn_Ga in wurtzite GaN", "what_changes": "the charge", "about": "These values are gathered from the members' own records, and the series may have further members that aren't given here. A pair of members is compared in the methods that have both. The methods disagree on it if two put it in opposite orders, each by more than any stated margin, and it's otherwise too close to tell if one is within that margin. Signs are counted likewise. A percentage is null where the mean size is within the margin. Agreement between methods doesn't show that they're right.", "quantities": [{"quantity": "the level above the valence band, in eV", "methods_and_checks": ["DFT, in supercells of 120 to 224 sites, with the screened hybrid HSE06, r²SCAN with 1/ε∞ of exact exchange (DD-r²SCAN), the middle-range hybrid HISS and plain r²SCAN. Each has its own band edges and its own curves, along the line between the two charges' minima. A small v is a vacancy. HSE06's levels passed their lab check, missing 55 measured ones, mostly in Si, Ge and GaN, by 0.13 eV on average (10% of the gap), while HISS's and r²SCAN's failed it. HSE06's differences within a host missed by 0.14 eV, nearly their own mean size, its only three in oxides were about 0.4 eV too shallow, and no gate oxide or silicon nitride was checked."], "members": [{"member": "(+2/+1)", "HSE06": 0.43, "DD-r²SCAN": 0.57, "HISS": 0.41, "r²SCAN": 0.37}, {"member": "(+1/0)", "note": "Its own record has further notes.", "HSE06": 0.84, "DD-r²SCAN": 1.01, "r²SCAN": 0.79}, {"member": "(0/-1)", "HSE06": 1.74, "HISS": 1.81, "r²SCAN": 1.54}]}, {"quantity": "the mean of the two charges' relaxation energies, in eV", "methods_and_checks": ["DFT, in supercells of 120 to 224 sites, with the screened hybrid HSE06, r²SCAN with 1/ε∞ of exact exchange (DD-r²SCAN), the middle-range hybrid HISS and plain r²SCAN. Each has its own band edges and its own curves, along the line between the two charges' minima. A small v is a vacancy. These missed their lab check: 20 in HSE06, mostly in GaN, were too large by 0.17 eV on average (53% of their mean), as an offset and not a factor, though changes within a host were good to 28%."], "members": [{"member": "(+2/+1)", "HSE06": 0.7, "HISS": 0.73}, {"member": "(+1/0)", "note": "Its own record has further notes.", "HSE06": 0.64, "DD-r²SCAN": 0.63, "HISS": 0.66, "r²SCAN": 0.58}, {"member": "(0/-1)", "HISS": 0.77}]}, {"quantity": "the classical barrier to capturing an electron, in eV, where the level is in the gap and the curves give one under 2.5", "methods_and_checks": ["DFT, in supercells of 120 to 224 sites, with the screened hybrid HSE06, r²SCAN with 1/ε∞ of exact exchange (DD-r²SCAN), the middle-range hybrid HISS and plain r²SCAN. Each has its own band edges and its own curves, along the line between the two charges' minima. A small v is a vacancy. These missed their lab check: half of 16 in HSE06 were 0.12 to 2.3 eV where the measured activation energy is under 0.09, so a high one doesn't show that the real capture is slow."], "members": [{"member": "(+2/+1)", "note": "HSE06's, DD-r²SCAN's and r²SCAN's rest on an extended curve."}, {"member": "(+1/0)", "note": "Its own record has further notes. HSE06's, DD-r²SCAN's, HISS's and r²SCAN's rest on an extended curve."}, {"member": "(0/-1)", "r²SCAN": 0.02}]}, {"quantity": "the classical barrier to capturing a hole, in eV, where the level is in the gap and the curves give one under 2.5", "methods_and_checks": ["DFT, in supercells of 120 to 224 sites, with the screened hybrid HSE06, r²SCAN with 1/ε∞ of exact exchange (DD-r²SCAN), the middle-range hybrid HISS and plain r²SCAN. Each has its own band edges and its own curves, along the line between the two charges' minima. A small v is a vacancy. These missed their lab check: half of 16 in HSE06 were 0.12 to 2.3 eV where the measured activation energy is under 0.09, so a high one doesn't show that the real capture is slow."], "members": [{"member": "(+2/+1)", "HSE06": 0.02, "DD-r²SCAN": 0.0, "HISS": 0.03, "r²SCAN": 0.02}, {"member": "(+1/0)", "note": "Its own record has further notes. r²SCAN's rests on an extended curve.", "HSE06": 0.04, "HISS": 0.04, "r²SCAN": 0.04}, {"member": "(0/-1)", "note": "HSE06's, DD-r²SCAN's, HISS's and r²SCAN's rest on an extended curve."}]}]}